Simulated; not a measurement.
{"formula": "Co2FeO4", "space_group": "Imma", "property": "band gap", "method": {"name": "HSE06, without phonons or spin–orbit coupling", "program": "dft", "known_error": "In our tests on 44 magnetic insulators of 3d metals, HSE06 missed the measured gap, mostly an edge of absorption, by 0.7 eV on average, and was usually too wide."}, "notes": ["The least direct gap is taken within one spin.", "Coordinates of k are in the reciprocal axes of the conventional cell.", "The remaining notes are on the crystal's structure and ground state.", "r²SCAN+U can choose the wrong magnetic order, or give one to a crystal that really has none."], "values": {"band_gap_eV": 2.29, "gap_type": "between opposite spins", "valence_top_at": "Γ", "conduction_bottom_at": "Γ", "least_direct_gap_eV": 2.56, "least_direct_gap_at": "zone-boundary point k = (0, 0, 1)", "sizes_of_the_largest_moments_within_atomic_spheres_μB": {"Fe": 4.03, "Co": 2.46, "O": 0.16}}, "structure": {"cell": {"a": 5.822, "b": 5.88, "c": 8.279}, "sites": [["Co", "4c", 0.25, 0.25, 0.25], ["Co", "4e", 0, 0.25, 0.6229], ["Fe", "4a", 0, 0, 0], ["O", "8h", 0, 0.0299, 0.2437], ["O", "8i", 0.2329, 0.25, 0.0171]], "relaxed_in": "r²SCAN+U (U = 2.3 eV on Co and 2.5 eV on Fe)", "starting_structure": "a calculated one from the Materials Project"}, "ground_state": {"method": "r²SCAN+U", "program": "dft", "energy_above_hull_meV_per_atom": 29, "band_gap_eV": 1.38, "magnetic_order": "ferrimagnetic"}, "notes_on_the_results": {"notes": ["The valence top is in the majority spin, and the conduction bottom in the other."]}, "run_times": {"this_property": ["HSE06 single point with band energies (14 atoms, 48 k-points, bands at 4 k-points, spin-polarised): 89 s on 16 vCPUs (Intel Xeon)."]}}